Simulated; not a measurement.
{"series": "Crystals in R-3 with 6 Mo and 2+6 X in the primitive cell: Hall coefficients", "what_changes": "the element X, and at times its site or the structure's type", "about": "These values are gathered from the members' own records, and the series may have further members that aren't given here. A pair of members is compared in the methods that have both. The methods disagree on it if two put it in opposite orders, each by more than any stated margin, and it's otherwise too close to tell if one is within that margin. Signs are counted likewise. A percentage is null where the mean size is within the margin. Agreement between methods doesn't show that they're right.", "quantities": [{"quantity": "the mean weak-field Hall coefficient at 295 K, for equal mean free paths, in 1e-10 m³/C", "methods_and_checks": ["Plane-wave PAW DFT, on perfect crystals at zero pressure, some of which may really be disordered, or stable only at another pressure or temperature. The main method is r²SCAN. Every method takes the main one's 0 K lattice. The transport is semiclassical, and the scattering isn't calculated: all states are assumed to have equal paths. The mean is a third of the Hall tensor's trace, and is negative for electrons. Our Hall coefficients missed their lab check, which was fixed beforehand for equal paths. In 15 nonmagnetic compounds at room temperature, two of them silicides and none an aluminide, the main method's differed from the measured ones by a median 59%, with one sign wrong, and 5 of 14 elements' signs were wrong too. For equal times the compounds' differed by 57%, with no sign wrong. With the phonons' own scattering they differed by 39%, with no sign wrong, in the 14 that gave a value. Most of the measurements are of films or were read off figures, and three doubtful ones were left out. Other studies of three of our worst misses, which we looked for only afterwards, differ from those used by up to tenfold and lie nearer to ours, so these figures may overstate our errors up to twofold."], "members": [{"member": "Mo3S4 (R-3)", "note": "In HSE06 the program warned of a possible lower state, with a gap or unpaired spins, though true metals can get that warning too. None was searched for. The mean Hall coefficient's sign depends on the scattering: r²SCAN's for equal paths is the opposite of that for equal times, and so may be wrong. In r²SCAN its bands' parts of the mean Hall coefficient for equal paths nearly cancel, so unequal scattering could change even its sign.", "r²SCAN": -1.16, "PBEsol": -1.03, "LAK": -1.77, "HSE06": -7.66, "r²SCAN with spin–orbit coupling": -1.21}, {"member": "Mo3Se4 (R-3)", "note": "In HSE06 the program found a gap on its coarse mesh, and warned that it may be false. In HSE06 the program warned of a possible lower state, with a gap or unpaired spins, though true metals can get that warning too. None was searched for. In r²SCAN its bands' parts of the mean Hall coefficient for equal paths nearly cancel, so unequal scattering could change even its sign.", "r²SCAN": 13.2, "PBEsol": 7.66, "LAK": 17.4, "HSE06": 26.5, "r²SCAN with spin–orbit coupling": 21.2}, {"member": "Mo3Te4 (R-3)", "note": "In HSE06 and r²SCAN with spin–orbit coupling its Fermi surface is small, so a slight shift of its bands or slight doping could change these values greatly. In HSE06 the program found a gap on its coarse mesh, and warned that it may be false. In HSE06 the program warned of a possible lower state, with a gap or unpaired spins, though true metals can get that warning too. None was searched for. The mean Hall coefficient's sign depends on the scattering: r²SCAN's for equal paths is the opposite of that for equal times, and so may be wrong. In r²SCAN its bands' parts of the mean Hall coefficient for equal paths nearly cancel, so unequal scattering could change even its sign.", "r²SCAN": 0.505, "PBEsol": -3.19, "LAK": -0.938, "HSE06": -5.67, "r²SCAN with spin–orbit coupling": -18.5}], "agreement": {"margin": 0.05, "all methods": {"on_each_member's_sign": {"agree": 2, "disagree": 1}, "on_each_pair's_order": {"agree": 2, "disagree": 1}}, "PBEsol against r²SCAN": {"on_each_member's_sign": {"agree": 2, "disagree": 1}, "on_each_pair's_order": {"agree": 2, "disagree": 1}, "mean_difference": -3.03, "mean_absolute_difference_as_percent_of_the_mean_size": 63.0, "mean_absolute_difference_in_changes_between_members_as_percent_of_their_mean_size": 39.5}, "LAK against r²SCAN": {"on_each_member's_sign": {"agree": 2, "disagree": 1}, "on_each_pair's_order": {"agree": 3, "disagree": 0}, "mean_difference": 0.716, "mean_absolute_difference_as_percent_of_the_mean_size": 42.1, "mean_absolute_difference_in_changes_between_members_as_percent_of_their_mean_size": 39.3}, "HSE06 against r²SCAN": {"on_each_member's_sign": {"agree": 2, "disagree": 1}, "on_each_pair's_order": {"agree": 3, "disagree": 0}, "mean_difference": 0.208, "mean_absolute_difference_as_percent_of_the_mean_size": 174.7, "mean_absolute_difference_in_changes_between_members_as_percent_of_their_mean_size": 137.9}, "r²SCAN with spin–orbit coupling against r²SCAN": {"on_each_member's_sign": {"agree": 2, "disagree": 1}, "on_each_pair's_order": {"agree": 2, "disagree": 1}, "mean_difference": -3.69, "mean_absolute_difference_as_percent_of_the_mean_size": 182.0, "mean_absolute_difference_in_changes_between_members_as_percent_of_their_mean_size": 188.1}}}, {"quantity": "the mean weak-field Hall coefficient at 295 K, for equal relaxation times, in 1e-10 m³/C", "methods_and_checks": ["Plane-wave PAW DFT, on perfect crystals at zero pressure, some of which may really be disordered, or stable only at another pressure or temperature. The main method is r²SCAN. Every method takes the main one's 0 K lattice. The transport is semiclassical, and the scattering isn't calculated: all states are assumed to have equal times. The mean is a third of the Hall tensor's trace, and is negative for electrons. Our Hall coefficients missed their lab check, which was fixed beforehand for equal paths. In 15 nonmagnetic compounds at room temperature, two of them silicides and none an aluminide, the main method's differed from the measured ones by a median 59%, with one sign wrong, and 5 of 14 elements' signs were wrong too. For equal times the compounds' differed by 57%, with no sign wrong. With the phonons' own scattering they differed by 39%, with no sign wrong, in the 14 that gave a value. Most of the measurements are of films or were read off figures, and three doubtful ones were left out. Other studies of three of our worst misses, which we looked for only afterwards, differ from those used by up to tenfold and lie nearer to ours, so these figures may overstate our errors up to twofold."], "members": [{"member": "Mo3S4 (R-3)", "note": "In HSE06 the program warned of a possible lower state, with a gap or unpaired spins, though true metals can get that warning too. None was searched for. The mean Hall coefficient's sign depends on the scattering: r²SCAN's for equal paths is the opposite of that for equal times, and so may be wrong. In r²SCAN its bands' parts of the mean Hall coefficient for equal paths nearly cancel, so unequal scattering could change even its sign.", "r²SCAN": 2.15, "PBEsol": 0.815, "LAK": 3.75, "HSE06": 13.0, "r²SCAN with spin–orbit coupling": 2.58}, {"member": "Mo3Se4 (R-3)", "note": "In HSE06 the program found a gap on its coarse mesh, and warned that it may be false. In HSE06 the program warned of a possible lower state, with a gap or unpaired spins, though true metals can get that warning too. None was searched for. In r²SCAN its bands' parts of the mean Hall coefficient for equal paths nearly cancel, so unequal scattering could change even its sign.", "r²SCAN": 23.1, "PBEsol": 12.5, "LAK": 32.0, "HSE06": 31.5, "r²SCAN with spin–orbit coupling": 28.5}, {"member": "Mo3Te4 (R-3)", "note": "In HSE06 and r²SCAN with spin–orbit coupling its Fermi surface is small, so a slight shift of its bands or slight doping could change these values greatly. In HSE06 the program found a gap on its coarse mesh, and warned that it may be false. In HSE06 the program warned of a possible lower state, with a gap or unpaired spins, though true metals can get that warning too. None was searched for. The mean Hall coefficient's sign depends on the scattering: r²SCAN's for equal paths is the opposite of that for equal times, and so may be wrong. In r²SCAN its bands' parts of the mean Hall coefficient for equal paths nearly cancel, so unequal scattering could change even its sign.", "r²SCAN": -5.35, "PBEsol": -10.1, "LAK": -5.41, "HSE06": -26.8, "r²SCAN with spin–orbit coupling": -34.3}], "agreement": {"margin": 0.05, "all methods": {"on_each_member's_sign": {"agree": 3, "disagree": 0}, "on_each_pair's_order": {"agree": 3, "disagree": 0}}, "PBEsol against r²SCAN": {"on_each_member's_sign": {"agree": 3, "disagree": 0}, "on_each_pair's_order": {"agree": 3, "disagree": 0}, "mean_difference": -5.56, "mean_absolute_difference_as_percent_of_the_mean_size": 54.5, "mean_absolute_difference_in_changes_between_members_as_percent_of_their_mean_size": 32.6}, "LAK against r²SCAN": {"on_each_member's_sign": {"agree": 3, "disagree": 0}, "on_each_pair's_order": {"agree": 3, "disagree": 0}, "mean_difference": 3.48, "mean_absolute_difference_as_percent_of_the_mean_size": 34.5, "mean_absolute_difference_in_changes_between_members_as_percent_of_their_mean_size": 31.5}, "HSE06 against r²SCAN": {"on_each_member's_sign": {"agree": 3, "disagree": 0}, "on_each_pair's_order": {"agree": 3, "disagree": 0}, "mean_difference": -0.733, "mean_absolute_difference_as_percent_of_the_mean_size": 133.0, "mean_absolute_difference_in_changes_between_members_as_percent_of_their_mean_size": 113.5}, "r²SCAN with spin–orbit coupling against r²SCAN": {"on_each_member's_sign": {"agree": 3, "disagree": 0}, "on_each_pair's_order": {"agree": 3, "disagree": 0}, "mean_difference": -7.71, "mean_absolute_difference_as_percent_of_the_mean_size": 113.7, "mean_absolute_difference_in_changes_between_members_as_percent_of_their_mean_size": 120.7}}}, {"quantity": "the transverse magnetoresistance at 295 K, in 10 T and for a path of 10 nm, in %", "methods_and_checks": ["Plane-wave PAW DFT, on perfect crystals at zero pressure, some of which may really be disordered, or stable only at another pressure or temperature. The main method is r²SCAN. Every method takes the main one's 0 K lattice. The transport is semiclassical, and the scattering isn't calculated: all states are assumed to have equal paths. It's a mean over three axes at right angles, and has no lab check."], "members": [{"member": "Mo3S4 (R-3)", "note": "In HSE06 the program warned of a possible lower state, with a gap or unpaired spins, though true metals can get that warning too. None was searched for.", "r²SCAN": 2.0, "PBEsol": 1.9, "LAK": 2.1, "HSE06": 2.6, "r²SCAN with spin–orbit coupling": 1.8}, {"member": "Mo3Se4 (R-3)", "note": "In HSE06 the program found a gap on its coarse mesh, and warned that it may be false. In HSE06 the program warned of a possible lower state, with a gap or unpaired spins, though true metals can get that warning too. None was searched for.", "r²SCAN": 4.7, "PBEsol": 4.3, "LAK": 4.9, "HSE06": 8.3, "r²SCAN with spin–orbit coupling": 3.7}, {"member": "Mo3Te4 (R-3)", "note": "In HSE06 and r²SCAN with spin–orbit coupling its Fermi surface is small, so a slight shift of its bands or slight doping could change these values greatly. In HSE06 the program found a gap on its coarse mesh, and warned that it may be false. In HSE06 the program warned of a possible lower state, with a gap or unpaired spins, though true metals can get that warning too. None was searched for.", "r²SCAN": 5.8, "PBEsol": 5.5, "LAK": 6.0, "HSE06": 8.9, "r²SCAN with spin–orbit coupling": 4.3}], "agreement": {"margin": 0.01, "all methods": {"on_each_member's_sign": {"agree": 3, "disagree": 0}, "on_each_pair's_order": {"agree": 3, "disagree": 0}}, "PBEsol against r²SCAN": {"on_each_member's_sign": {"agree": 3, "disagree": 0}, "on_each_pair's_order": {"agree": 3, "disagree": 0}, "mean_difference": -0.267, "mean_absolute_difference_as_percent_of_the_mean_size": 6.4, "mean_absolute_difference_in_changes_between_members_as_percent_of_their_mean_size": 7.9}, "LAK against r²SCAN": {"on_each_member's_sign": {"agree": 3, "disagree": 0}, "on_each_pair's_order": {"agree": 3, "disagree": 0}, "mean_difference": 0.167, "mean_absolute_difference_as_percent_of_the_mean_size": 4.0, "mean_absolute_difference_in_changes_between_members_as_percent_of_their_mean_size": 2.6}, "HSE06 against r²SCAN": {"on_each_member's_sign": {"agree": 3, "disagree": 0}, "on_each_pair's_order": {"agree": 3, "disagree": 0}, "mean_difference": 2.43, "mean_absolute_difference_as_percent_of_the_mean_size": 58.4, "mean_absolute_difference_in_changes_between_members_as_percent_of_their_mean_size": 78.9}, "r²SCAN with spin–orbit coupling against r²SCAN": {"on_each_member's_sign": {"agree": 3, "disagree": 0}, "on_each_pair's_order": {"agree": 3, "disagree": 0}, "mean_difference": -0.9, "mean_absolute_difference_as_percent_of_the_mean_size": 21.6, "mean_absolute_difference_in_changes_between_members_as_percent_of_their_mean_size": 34.2}}}]}